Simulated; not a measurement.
{"formula": "Ni2GeO4", "space_group": "Fd-3m", "property": "band gap", "method": {"name": "HSE06, without phonons or spin–orbit coupling", "program": "dft", "known_error": "In our tests on 44 magnetic insulators of 3d metals, HSE06 missed the measured gap, mostly an edge of absorption, by 0.7 eV on average, and was usually too wide."}, "notes": ["Whether the gap is direct is judged in the zone of the magnetic cell, which is twice as large as the crystal's primitive cell and folds its bands.", "Excitations within a partly filled d shell can absorb light far below this gap.", "The remaining notes are on the crystal's structure and ground state.", "r²SCAN+U can choose the wrong magnetic order, or give one to a crystal that really has none."], "caution": "The crystal's structure or ground state is in some doubt; see the notes after the results.", "values": {"band_gap_eV": 3.91, "gap_type": "direct", "least_direct_gap_eV": 3.91, "sizes_of_the_largest_moments_within_atomic_spheres_μB": {"Ni": 1.71, "O": 0.1}}, "measured": ["Measured: ordered moment 2.2 μB (spinel, for Ni, neutron diffraction).", "Measured: ordered moment 2.2 μB (cubic, for Ni, 4.2 K)."], "structure": {"origin_choice": 2, "cell": {"a": 8.239}, "sites": [["Ni", "16c", 0, 0, 0], ["Ge", "8b", 0.375, 0.375, 0.375], ["O", "32e", 0.2503, 0.2503, 0.2503]], "relaxed_in": "r²SCAN+U (U = 2.4 eV on Ni)", "starting_structure": "a calculated one from the Materials Project"}, "ground_state": {"method": "r²SCAN+U", "program": "dft", "energy_above_hull_meV_per_atom": 0, "band_gap_eV": 2.82, "magnetic_order": "antiferromagnetic"}, "notes_on_the_results": {"notes": ["The remaining notes are on the crystal's structure and ground state.", "Learned potentials relaxed some other structures of this formula and put them higher, and DFT didn't calculate them, so one may still be lower."]}, "run_times": {"this_property": ["HSE06 single point (28 atoms, 32 k-points, spin-polarised): 4.2 min on 16 vCPUs (AMD EPYC)."]}}